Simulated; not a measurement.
{"formula": "Ba2Pd2Zn3", "space_group": "C2/m", "property": "optical response and colour of a metal", "method": {"name": "r²SCAN", "program": "dft", "known_error": "In our tests on 21 metals, its reflectance near 633 nm missed the measured one by 4 percentage points in the median, but by 19 to 28 in copper, TiN and AuAl₂, and in an earlier test by 38 in VN."}, "notes": ["The spectrum is that of independent particles, without local fields or spin–orbit coupling. The free electrons' damping isn't calculated, but taken as 0.1 eV. The transitions between bands are smeared by 0.1 eV, and their lifetimes, which would smooth peaks and dips, are left out.", "A reflectance is a flat surface's at normal incidence, and the colour is that of its mirror reflection in daylight. They and ε are means over polarisations. The film is free-standing and has that mean ε, and the sunlight is AM1.5G. The sphere is far smaller than the wavelength, and a value for a range is a mean over photon energy.", "The lowest plasmon is taken as the first energy at which ε₁ rises through zero with an ε₂ under 2, or under 5 if that zero is sharp. The strongest peak of energy loss can lie far higher. Over 8 eV ε₁ often grazes zero, so the plasmon can be many eV wide, and another zero could have counted. Its energy hasn't been tested against measurement."], "structure": {"cell": {"a": 11.486, "b": 4.153, "c": 7.906, "beta": 118.74}, "sites": [["Ba", "4i", 0.3668, 0, 0.2455], ["Pd", "4i", 0.3775, 0, 0.7968], ["Zn", "2a", 0, 0, 0], ["Zn", "4i", 0.165, 0, 0.4331]], "relaxed_in": "r²SCAN", "starting_structure": "a calculated one from the Alexandria database"}, "values": {"unscreened_plasma_energy_of_free_electrons_eV": 3.63, "least_unscreened_plasma_energy_over_polarisations_eV": 3.07, "polarisation_of_plasmon_and_onset": "in the direction in which the crystal conducts best", "lowest_plasmon_eV": 8.27, "interband_onset_eV": null, "reflectance_percent": {"450 nm": 45, "550 nm": 54, "633 nm": 59, "650 nm": 60}, "permittivity_at_633_nm": {"ε1": -7.3, "ε2": 13}, "interband_ε2": {"0.5 eV": 44, "0.75 eV": 44, "1 eV": 39, "1.25 eV": 29, "1.5 eV": 19, "2 eV": 12, "3 eV": 8.3, "5 eV": 4.1}, "plasmonic_quality_−ε1/ε2_at_633_nm": 0.57, "colour_CIELAB": {"L*": 78, "a*": 1, "b*": 9, "C*": 9}, "sunlight_absorbed_by_an_opaque_piece_percent": 41, "daylight_through_a_10_nm_film_percent": 39, "width_of_hyperbolic_range_eV": 0.0, "absorption_of_a_small_sphere_in_water_um2_per_um3": {"400 to 700 nm": 24, "700 to 1350 nm": 6.2}, "mean_interband_ε2_from_800_to_2500_nm": 35}, "ground_state": {"method": "r²SCAN", "program": "dft", "energy_above_hull_meV_per_atom": 20, "magnetic_order": "none"}, "notes_on_the_results": {"notes": ["The free electrons' plasma energy is 3.63 eV (4.2 along b, 3.5 at 47° from a and 3.1 at 18° from c). The plasmon is given for light polarised in the direction in which the crystal conducts best. That polarisation's ε₁ first rises through zero at 0.58 eV, but with an ε₂ of 63 that is too damped to count as a plasmon. The lowest zero that is sharp, or has little loss, is the plasmon at 8.27 eV.", "For light polarised in the direction in which the crystal conducts best, the ε₂ of the transitions between bands is already over 1 at 0.3 eV, the lowest energy that is looked at, so no onset is given. A clear window, in which it stays under 1 just above the plasmon, is looked for only where the plasmon lies under 5 eV.", "At 633 nm, by axis, ε is −14 + 12i along b, −7.3 + 17i at 41° from c and −0.55 + 9.5i at 12° from a. Depending on the polarisation, the reflectance runs from 43 to 74%, a contrast of 31 points.", "The absorption of a small sphere of it in water has no strong, clear peak between 0.5 and 5 eV, but rises to 111 μm² per μm³ by 5 eV. The sphere's plasmon needs ε₁ near −3.5 and a small ε₂.", "From 2.02 eV to 4.16 eV, ε₁ is negative for one polarisation and positive for another, and that is the widest of several such stretches. But to count as hyperbolic it has to be larger in size than ε₂ in both, and no such range is 0.05 eV wide. Within that stretch it comes nearest at 3.32 eV, where ε is −3.4 + 6.4i along b and 2.5 + 7.0i at 30° from a."]}, "run_times": {"this_property": ["r²SCAN single point with independent-particle optics (7 atoms, 432 k-points, 216-point k-mesh for the optics, 114 bands, k·p interpolation between the k-points): 2.0 min on 4 vCPUs (AMD EPYC)."]}}